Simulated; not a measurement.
{"formula": "Bi2P4O13", "space_group": "C2/c", "property": "point defect", "of": {"defect": "O vacancy", "site": ["O", "8f", 0.112, 0.4926, 0.3935]}, "method": {"name": "DD-RSH-CAM supercell at one k-point, with the atoms held where r²SCAN left them after a search in PBEsol, and corrected for its size", "program": "VASP 6.6.1, with our DFT code for the band gap and the permittivities, and pydefect 0.10.1 for the correction", "known_error": "Seven anion vacancies' levels were 0.2 eV from measured ones on average."}, "notes": ["Only the nearest neighbours are listed, so longer bonds may be left out.", "The remaining notes are on the crystal's structure and ground state.", "With spin–orbit coupling a gap in r²SCAN is usually too narrow, so it needn't be nearer the real one than the gap without."], "caution": "Some of these results are doubtful; see the notes after them.", "structure": {"cell": {"a": 12.035, "b": 6.906, "c": 13.291, "beta": 106.4}, "sites": [["Bi", "8f", 0.1963, -0.0003, 0.0597], ["P", "8f", 0.0105, 0.3569, 0.3632], ["P", "8f", 0.2303, 0.4942, 0.1592], ["O", "4e", 0, 0.267, 0.25], ["O", "8f", 0.0018, 0.1941, 0.4343], ["O", "8f", 0.0966, 0.4994, 0.1569], ["O", "8f", 0.112, 0.4926, 0.3935], ["O", "8f", 0.1999, 0.0061, 0.7272], ["O", "8f", 0.2476, 0.1802, 0.9025], ["O", "8f", 0.249, 0.3276, 0.5988]], "relaxed_in": "r²SCAN", "starting_structure": "a measured one from the Crystallography Open Database"}, "values": {"host_band_gap_eV": 8.21, "stable_charges": [2, 0, -1, -2], "transition_levels": [{"charges": "+2/0", "above_valence_band_eV": 4.62, "below_conduction_band_eV": 3.59}, {"charges": "0/-1", "above_valence_band_eV": 6.05, "below_conduction_band_eV": 2.15}, {"charges": "-1/-2", "above_valence_band_eV": 7.49, "below_conduction_band_eV": 0.71}]}, "ground_state": {"method": "r²SCAN", "program": "our DFT code", "energy_above_hull_meV_per_atom": 0, "magnetic_order": "none"}, "notes_on_the_results": {"notes": ["Charges from +2 to −2 were calculated, in a supercell of 114 atoms whose images lie 12.0 Å apart. There, at one mean-value k-point, away from Γ, VASP relaxed twelve defect structures with PBEsol, and then, with r²SCAN, the best at each charge that the defect held. A relaxation stops, often at its first step in the second functional, once it is predicted to gain under 4 meV more in the first or 8 meV in the second, and that gain is counted. One that runs out of steps may have up to 50 meV left. The size correction (after Kumagai and Oba) uses a static permittivity of 10.0 to 17.5 by axis. Of three sites it is on the one that is lowest at a charge of +2, by 2.83 and 3.03 eV in PBEsol. Its other charges were started only there, and on another site its levels may differ. Of the seven sites that O has, only three were calculated.", "VASP then ran DD-RSH-CAM on five of the defect's structures and on the perfect cell, with the atoms held. Those are the states that were stable in r²SCAN or might become so, and the hybrid hasn't tested any other charge. The valence-band top is the perfect cell's highest level, moved by r²SCAN's step from its k-point to the true top, and the gap of 8.2 eV is DD-RSH-CAM's by our DFT code. These values leave out spin–orbit coupling, which narrows the ground state's gap by 1.00 eV. DD-RSH-CAM's share of exact exchange falls from 100% at short range to 32% at long range, which is the inverse of the crystal's electronic permittivity, and is half way between at 0.4 Å.", "As the Fermi level rises through the gap, the defect's charge goes from +2 to 0, then −1, then −2. (+2/0) lies 4.62 eV above the valence-band top and 3.59 eV below the conduction-band bottom. It takes more than one electron at once (negative U), and there the charge +1 lies 1.11 eV higher. (0/−1) lies 6.05 eV above the valence-band top and 2.15 eV below the conduction-band bottom. (−1/−2) lies 7.49 eV above the valence-band top and 0.71 eV below the conduction-band bottom.", "Counting from the valence-band top, the study from r²SCAN's energies, in HSE06's gap of 6.3 eV, has (+2/0) at 3.00 eV; (0/−1) at 4.94 eV; (−1/−2) at 6.07 eV. That puts (+2/0) 3.33 eV, (0/−1) 1.39 eV and (−1/−2) 0.26 eV below HSE06's conduction-band bottom.", "At a charge of +2, one P atom nearby moves 1.5 Å away from the site, and then has 4 O at 1.47 to 1.62 Å. At a charge of 0, its nearest P (at first 1.50 Å away) moves about 0.2 Å inwards. At a charge of −1, with one unpaired electron and 81% of the atoms' spin on one Bi, its nearest P (at first 1.50 Å away) moves by under 0.05 Å on average. At a charge of −2, its nearest P (at first 1.50 Å away) moves about 0.15 Å outwards.", "At a charge of −2, DD-RSH-CAM leaves a force of 1.8 eV/Å, net of any in the perfect cell, on an atom, so that state might gain up to some tenths of an eV by relaxing.", "In the study in r²SCAN, the last electron at a charge of −1 and −2 is bound hardly more deeply, if at all, than one that traps itself in the perfect crystal, which gains 1.31 eV with its self-interaction avoided. So it may belong or pass to the host, and those charges may not be stable. In our tests on nine oxides of Zn, Cd or main-group metals, DD-RSH-CAM's gap was always wider than the measured one, by 0.7 eV on average. So this gap may be too wide, and levels may lie nearer one edge or both than is given.", "The remaining notes are on the crystal's structure and ground state.", "Without spin–orbit coupling, a wide gap in r²SCAN of an oxide of Bi is typically within about 10% of the measured edge of absorption."]}, "run_times": {"this_property": ["Our DFT code, r²SCAN DFPT permittivity and Born charges with their ground state (38 atoms, 24 k-points, further k-points of its own for the field's response): 39 s on 16 vCPUs (AMD EPYC).", "Our DFT code, RPA@r²SCAN dielectric matrix at one q-point with its ground state (38 atoms, 3 k-points, 2,210 empty bands, 100 eV screening cutoff): 2.3 min on 16 vCPUs (Intel Xeon).", "Our DFT code, DD-RSH-CAM single point (38 atoms, 15 k-points): 1.8 min on 16 vCPUs (AMD EPYC 9R45).", "Our DFT code, DD-RSH-CAM's screened stand-in single point with band energies (38 atoms, 15 k-points, bands at 5 k-points): 5.7 min on 16 vCPUs (AMD EPYC).", "Our DFT code, r²SCAN single point (38 atoms, 24 k-points): 23 s on 4 vCPUs (AMD EPYC).", "Our DFT code, r²SCAN single point (38 atoms, 72 k-points): 15 s on 16 vCPUs (AMD EPYC).", "Our DFT code, HSE06 single point with band energies (38 atoms, 15 k-points, bands at 5 k-points): 4.8 min on 16 vCPUs (AMD EPYC).", "Our DFT code, r²SCAN single point with band energies (38 atoms, 50 k-points, bands at 4 k-points): 34 s on 4 vCPUs (Intel Xeon 6975P-C).", "Our DFT code, r²SCAN DFPT Γ-point phonons, permittivity and Born charges with their ground state (38 atoms, 24 k-points, further k-points of its own for the field's response): 2.4 min on 16 vCPUs (AMD EPYC).", "pydefect, finite-size charge corrections, 18 runs: 2 to 3 s each on 4 vCPUs, summing to 45 s.", "Its runs, timed or not, include those on the perfect crystal, and the semilocal search for the defect's structures."]}}